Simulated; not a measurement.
{"formula": "LaZrFe2Ge2C", "space_group": "Cm", "property": "orbital make-up of the electronic states", "method": {"name": "r²SCAN, with Löwdin's projections of the states", "program": "our DFT code", "known_error": "In our tests on 61 crystals, our DFT code and VASP agreed within 0.05 eV on a centre and 1 point on a share nine times in ten, but another choice of orbitals often changes a share by 10 to 60% of itself, and typically moves a centre by 0.1 eV, or by 0.3 for an early metal's d and 0.7 for a metal's p."}, "notes": ["Our DFT code projects the states on free atoms' orbitals, made orthogonal by Löwdin's method, and our own script averages over energy, so counts and shares are approximate.", "A shell's centre is the mean energy of the middle 80% of its filled states, over all its element's atoms, and its marks are the means around their 10% and 90% points. Its count includes its share of the bonds, so a formally empty shell has one too.", "Energies are from the Fermi level, and states are counted down to −12 eV, or −17 for La 5d, Zr 4d, Ge 4s, Ge 4p and C 2p. A shell may have gaps between its marks, so its centre is a mean and needn't be a level. Weight in a distant band can pull a mark far out, and the centre too.", "Densities of states are of both spins, and are converged to about 5%, except beside narrow peaks and in dips. Those at the Fermi level are averaged over about 0.1 eV, so beside a steep edge they take in its tail.", "The rest of the states lies in shells that aren't named, such as most elements' outer s, or in no orbital, as between the atoms. Most metals' empty p shells aren't projected on, so their neighbours' counts and shares take in part of that weight.", "The d shell of La is wide enough to take in part of the neighbours' states, so its weight in the filled states and at the Fermi level can be too high.", "The f shell of La is empty in the free atom, so its count is mixed in from other states, and its weight in the filled states and at the Fermi level depends much on the projection.", "The remaining notes are on the crystal's structure and ground state.", "r²SCAN puts the magnetic metals Cr, Fe and Co too low in energy beside many of their compounds, so one that has been made can seem unstable, most of all where that element is among its competing phases.", "r²SCAN can give a metal moments that are too large, or that the real one lacks, and can choose the wrong order."], "values": {"filled_shells": {"La 5d": {"electrons_per_atom": 2.4, "centre_eV": null, "lower_mark_eV": null, "upper_mark_eV": -0.6}, "La 4f": {"electrons_per_atom": 0.2, "centre_eV": -2.22, "lower_mark_eV": -6.2, "upper_mark_eV": -0.4}, "Zr 4d": {"electrons_per_atom": 2.9, "centre_eV": -2.57, "lower_mark_eV": null, "upper_mark_eV": -0.5}, "Fe 3d": {"electrons_per_atom": 6.6, "centre_eV": -2.98, "lower_mark_eV": -4.7, "upper_mark_eV": -1.0}, "Ge 4s": {"electrons_per_atom": 1.4, "centre_eV": -9.1, "lower_mark_eV": -10.5, "upper_mark_eV": -5.3}, "Ge 4p": {"electrons_per_atom": 3.1, "centre_eV": -3.17, "lower_mark_eV": -6.5, "upper_mark_eV": -1.0}, "C 2p": {"electrons_per_atom": 3.4, "centre_eV": -3.52, "lower_mark_eV": -5.2, "upper_mark_eV": -1.4}}, "states_at_the_fermi_level_per_eV_per_atom": 0.39, "mean_states_per_eV_per_atom_in_ranges_from_the_fermi_level": {"−1.5 to 0 eV": 0.58, "−0.3 to 0 eV": 0.3, "0 to 0.3 eV": 0.45, "0 to 1.5 eV": 0.67}, "shares_at_the_fermi_level_percent": {"Fe 3d": 37, "Zr 4d": 24, "La 5d": 17, "Ge 4p": 10, "C 2p": 4, "La 4f": 2, "Ge 4s": 1, "the rest": 5}, "states_at_the_fermi_level_per_eV_per_atom_of_its_element": {"La 5d": 0.46, "La 4f": 0.051, "Zr 4d": 0.66, "Fe 3d": 0.51, "Ge 4s": 0.011, "Ge 4p": 0.14, "C 2p": 0.12}}, "structure": {"cell": {"a": 10.748, "b": 3.809, "c": 7.064, "beta": 125.67}, "sites": [["La", "2a", 0, 0, 0], ["Zr", "2a", 0.123, 0, 0.5691], ["Fe", "2a", 0.367, 0, 0.2183], ["Fe", "2a", 0.7679, 0, 0.369], ["Ge", "2a", 0.412, 0, 0.6058], ["Ge", "2a", 0.7073, 0, 0.9539], ["C", "2a", 0.5762, 0, 0.3311]], "relaxed_in": "r²SCAN", "starting_structure": "a calculated one from the Open Quantum Materials Database"}, "ground_state": {"method": "r²SCAN", "program": "our DFT code", "energy_above_hull_meV_per_atom": 188, "magnetic_order": "antiferromagnetic"}, "notes_on_the_results": {"notes": ["Part of La 5d lies far down, among the s bands, which pull its lower mark down to −9.2 eV, and can pull its centre too, which comes out at −3.05 eV, so neither is given as a value.", "Part of Zr 4d lies far down, among the s bands, which pull its lower mark down to −7.6 eV, so that isn't given as a value.", "Within 1.5 eV of the Fermi level the density of states, per eV and atom and averaged over about 0.1 eV, is highest (0.82) at +0.75 eV. Within 1.5 eV of the Fermi level it is lowest (0.28) at −0.15 eV."]}, "run_times": {"this_property": ["Our DFT code, r²SCAN single point with density of states (14 atoms, 400 k-points, 2,268-point k-mesh for the density of states, spin-polarised): 6.9 min on 16 vCPUs (Intel Xeon)."]}}